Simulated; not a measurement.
{"material": "amorphous Si₄₆Zr₂₄Al₁₉B₁₁ oxynitride with 24% N", "family": "silicate glasses and oxynitrides", "design": {"base": "Si", "second": "Al", "second_percent": 19, "third": "B", "third_percent": 11, "fourth": "Zr", "fourth_percent": 24, "nitrogen": 24}, "nominal_atomic_percent": {"Al": 7.16, "B": 4.15, "N": 14.95, "O": 47.34, "Si": 17.35, "Zr": 9.05}, "method": "One cell of this glass, which learned potentials quenched from the melt and DFT then relaxed. One cell's values scatter about the glass's. Springs kept the hot anions from pairing. So fast a quench leaves more disorder than a real glass has, and the composition may really crystallise or unmix. VASP then calculated the cells in r²SCAN+rVV10 at one k-point, without spin. A cell counts as relaxed if no force is over 0.15 eV/Å. A learned potential proposes how the ions follow a strain or a field, and directions in which it slides are pinned. That can leave one cell's modulus a fifth too high. The moduli are Voigt's averages, an upper bound. Neighbours are counted within 1.32 times the cation's usual distance to its three nearest anions, and their means are over the cations. The mean bond length averages each kind of bond's median. The formation energy is from the elements' crystals and molecules, whose runs had their own cutoff and k-meshes, with no correction. The electrons' responses are plain r²SCAN's. The spectrum is of independent electrons on a finer mesh, with the empty bands raised by HSE06's shift. Tauc's line is fitted where α is 30,000 to 200,000 per cm, and no gap is given where it ends well below the cells' lowest transitions. The index is at 633 nm, from ε∞ in a finite field, with that spectrum's dispersion.", "check_against_measurements": {"summary": "Against measurements on dense films and bulk glasses of oxides and oxynitrides, this method's mean error, and its root-mean-square error in a change, were: density 1% low and 5% (45 cases); Young's modulus 18% low and 21% (29 cases); index 1% high and 3% (34 cases); dielectric constant κ 3% low and 37% (76 cases); Tauc gap 13% low and 23% (31 cases, and 1 with no value). Over amorphous materials of all sorts, they were 1% high and 2% for 50 bond lengths, and 1% high and 13% for 53 coordination numbers. No formation energy or thermal conductivity was compared.", "properties": {"density": {"bar": "met", "least_change_taken_as_resolved": "12%"}, "Young's modulus": {"bar": "missed, with an error in a change of 21% (23% among films), against a bar of 11% and 64% for predicting no change", "least_change_taken_as_resolved": "26%"}, "refractive index": {"bar": "missed, with an error in a change of 4.1% among films, against a bar of 3.5% and 19% for predicting no change", "least_change_taken_as_resolved": "7%"}, "dielectric constant κ": {"bar": "missed, with an error in a change of 37% (45% among films), against a bar of 15% and 90% for predicting no change", "least_change_taken_as_resolved": "45%"}, "Tauc gap": {"bar": "missed, with an error in a change of 23%, against a bar of 9% and 39% for predicting no change", "least_change_taken_as_resolved": "26%"}, "mean bond length": {"bar": "missed, with an error in a change of 2.7% among films, against a bar of 2% and 22% for predicting no change", "least_change_taken_as_resolved": "4%"}, "mean coordination number": {"bar": "missed, with an error in a change of 13% (15% among films), against a bar of 10% and 69% for predicting no change", "least_change_taken_as_resolved": "17%"}}}, "caution": "Some of these results are doubtful; see the notes after them.", "atoms_in_the_cell": {"Al": 7, "B": 4, "N": 15, "O": 48, "Si": 18, "Zr": 9}, "density_g_per_cm3": 3.32, "youngs_modulus_gpa": 94.826, "mean_coordination": 4.447, "mean_bond_length_angstrom": 1.834, "formation_energy_ev_per_atom": -2.608, "static_dielectric_constant": 9.214, "refractive_index": 1.822, "tauc_gap_ev": 4.105, "bulk_modulus_gpa": 78.075, "shear_modulus_gpa": 36.54, "electronic_dielectric_constant": 3.23, "hse06_gap_between_levels_at_gamma_ev": 4.215, "failures": [], "structure_from_the_learned_potential": {"cubic_cell_side_angstrom": 10.844, "positions_angstrom": {"Al": [[0.627, 6.122, 5.669], [6.085, 9.442, 5.684], [5.42, 8.174, 0.14], [6.012, 4.702, 4.63], [7.099, 6.167, 2.002], [1.292, 4.418, 8.987], [1.316, 4.607, 3.271]], "B": [[10.581, 5.709, 7.723], [2.166, 3.808, 6.081], [3.232, 5.929, 4.927], [9.619, 3.751, 8.93]], "N": [[7.721, 10.258, 5.59], [7.252, 6.313, 7.766], [9.907, 9.726, 10.8], [5.688, 1.999, 9.953], [1.914, 3.361, 10.366], [3.8, 9.685, 2.892], [10.342, 5.009, 8.924], [2.399, 5.826, 9.87], [1.553, 3.652, 7.358], [10.527, 2.56, 9.056], [2.055, 5.025, 5.155], [8.57, 8.0, 6.571], [1.862, 5.453, 1.638], [0.936, 6.531, 7.457], [9.86, 5.501, 6.423]], "O": [[5.431, 4.489, 9.027], [6.582, 1.117, 3.928], [7.689, 5.485, 5.19], [9.195, 8.399, 4.023], [9.827, 10.145, 8.35], [3.738, 8.019, 0.831], [2.0, 10.609, 4.862], [5.985, 8.268, 4.474], [3.077, 9.94, 9.552], [5.875, 4.239, 6.604], [5.325, 6.748, 9.931], [7.246, 1.961, 6.429], [3.154, 6.809, 3.899], [10.754, 7.986, 1.921], [1.244, 8.012, 9.661], [5.402, 0.018, 8.259], [5.892, 5.881, 3.242], [10.496, 9.864, 5.667], [10.688, 2.47, 0.967], [4.409, 10.136, 5.683], [7.663, 0.268, 9.732], [4.296, 4.225, 0.402], [2.247, 3.117, 3.029], [9.99, 2.81, 6.496], [6.791, 5.128, 0.603], [9.04, 1.644, 4.532], [10.53, 10.695, 2.514], [4.316, 5.996, 5.768], [5.431, 9.979, 10.768], [0.154, 6.425, 3.967], [10.525, 3.736, 3.635], [3.926, 1.247, 3.864], [7.767, 8.649, 9.263], [7.293, 3.576, 3.826], [1.248, 0.783, 10.319], [8.219, 1.916, 1.989], [3.49, 7.49, 8.019], [6.321, 7.731, 1.535], [5.887, 8.501, 7.281], [8.279, 3.58, 8.721], [3.708, 1.419, 0.842], [0.894, 0.926, 7.129], [1.817, 9.539, 7.274], [1.49, 9.495, 0.952], [5.733, 2.624, 1.837], [4.619, 3.78, 4.125], [8.771, 6.296, 2.439], [2.748, 2.699, 5.577]], "Si": [[9.031, 9.198, 5.449], [8.348, 6.292, 6.429], [6.031, 0.343, 9.724], [0.658, 2.269, 10.458], [3.546, 10.601, 4.286], [3.421, 2.753, 4.078], [2.05, 6.987, 8.644], [4.868, 2.479, 0.498], [5.56, 5.21, 10.473], [7.407, 8.005, 7.831], [9.853, 7.237, 3.119], [7.656, 1.025, 5.168], [2.567, 4.638, 0.32], [10.723, 9.595, 1.379], [8.789, 9.943, 9.583], [0.357, 2.43, 7.459], [6.915, 2.3, 2.856], [1.052, 10.466, 6.155]], "Zr": [[6.58, 2.942, 8.059], [4.796, 7.741, 3.11], [0.785, 10.02, 9.31], [3.877, 9.561, 7.824], [5.24, 5.986, 7.57], [10.044, 1.791, 2.659], [3.39, 10.319, 0.936], [1.827, 7.301, 0.735], [9.099, 3.784, 5.06]]}}, "structure_relaxed_by_dft": {"cubic_cell_side_angstrom": 10.826, "positions_angstrom": {"Al": [[0.593, 6.093, 5.685], [6.067, 9.433, 5.68], [5.391, 8.161, 0.118], [6.013, 4.672, 4.597], [7.083, 6.161, 2.001], [1.321, 4.427, 8.987], [1.296, 4.574, 3.258]], "B": [[10.542, 5.662, 7.755], [2.157, 3.793, 6.074], [3.188, 5.929, 4.927], [9.616, 3.679, 8.927]], "N": [[7.701, 10.27, 5.651], [7.226, 6.295, 7.748], [9.897, 9.735, 10.771], [5.661, 2.0, 9.935], [1.945, 3.349, 10.347], [3.769, 9.668, 2.871], [10.329, 4.939, 8.942], [2.374, 5.833, 9.877], [1.619, 3.629, 7.381], [10.541, 2.485, 9.041], [2.017, 5.005, 5.137], [8.565, 7.966, 6.546], [1.849, 5.447, 1.655], [0.92, 6.482, 7.476], [9.822, 5.431, 6.456]], "O": [[5.455, 4.46, 9.014], [6.592, 1.091, 3.897], [7.668, 5.443, 5.189], [9.126, 8.473, 3.993], [9.807, 10.126, 8.319], [3.716, 8.028, 0.802], [1.989, 10.636, 4.847], [5.963, 8.263, 4.468], [3.045, 9.975, 9.496], [5.835, 4.232, 6.581], [5.312, 6.722, 9.91], [7.364, 2.11, 6.313], [3.147, 6.812, 3.895], [10.698, 7.991, 1.927], [1.232, 8.031, 9.638], [5.396, 0.081, 8.188], [5.873, 5.87, 3.237], [10.473, 9.878, 5.667], [10.657, 2.581, 0.948], [4.395, 10.133, 5.666], [7.638, 0.27, 9.681], [4.303, 4.233, 0.405], [2.22, 3.082, 3.003], [10.135, 2.71, 6.416], [6.812, 5.112, 0.602], [9.06, 1.603, 4.471], [10.556, 10.721, 2.499], [4.234, 6.003, 5.812], [5.394, 9.956, 10.696], [0.11, 6.509, 4.037], [10.48, 3.763, 3.649], [3.947, 1.253, 3.857], [7.765, 8.624, 9.25], [7.29, 3.556, 3.791], [1.27, 0.764, 10.435], [8.216, 1.887, 1.938], [3.488, 7.49, 8.044], [6.299, 7.715, 1.511], [5.879, 8.502, 7.282], [8.279, 3.507, 8.672], [3.686, 1.438, 0.875], [0.998, 0.842, 7.226], [1.836, 9.418, 7.203], [1.473, 9.449, 0.949], [5.723, 2.629, 1.834], [4.578, 3.798, 4.124], [8.739, 6.309, 2.468], [2.706, 2.675, 5.543]], "Si": [[9.007, 9.204, 5.461], [8.327, 6.255, 6.428], [6.005, 0.351, 9.681], [0.684, 2.267, 10.464], [3.534, 10.591, 4.266], [3.406, 2.744, 4.052], [2.035, 6.992, 8.639], [4.852, 2.48, 0.501], [5.577, 5.192, 10.457], [7.401, 7.982, 7.816], [9.802, 7.274, 3.147], [7.674, 1.025, 5.134], [2.56, 4.63, 0.341], [10.694, 9.595, 1.379], [8.773, 9.93, 9.558], [0.445, 2.372, 7.473], [6.923, 2.278, 2.82], [1.073, 10.412, 6.151]], "Zr": [[6.552, 2.908, 8.023], [4.779, 7.745, 3.089], [0.777, 10.047, 9.292], [3.875, 9.549, 7.786], [5.209, 5.964, 7.566], [10.048, 1.831, 2.625], [3.344, 10.333, 0.902], [1.798, 7.303, 0.743], [9.063, 3.711, 5.115]]}}, "notes_on_the_results": {"known_limit": "Over the 6 cells of amorphous Si₄₆Zr₂₄Al₁₉B₁₁ oxynitride with 24% N, 2 of the 25 B atoms have only two neighbours. The learned potential's fast quench often leaves such atoms, so boron's coordination here, and the properties that depend on it, needn't be a real glass's."}, "run_times": ["melt and quench on the learned potential PET-MAD-S 1.6 (with VASP's single points, to correct its pressure), 6 runs (98 to 103 atoms): 3,512 to 10,738 s each on 4 vCPUs (AMD EPYC, Intel Xeon).", "r²SCAN+rVV10 relaxation in VASP, 6 runs (98 to 103 atoms): 204 to 674 s each on 16 vCPUs (AMD EPYC, Intel Xeon).", "r²SCAN response to a field in VASP, 4 runs (98 to 103 atoms): 1,455 to 2,195 s each on 16 vCPUs (AMD EPYC).", "r²SCAN+rVV10 force constants in VASP, 4 runs (98 to 103 atoms): 312 to 680 s each on 16 vCPUs (AMD EPYC, Intel Xeon).", "r²SCAN+rVV10 elastic constants in VASP, 5 runs (98 to 103 atoms): 569 to 927 s each on 16 vCPUs (AMD EPYC, Intel Xeon).", "HSE06 levels in VASP, 4 runs (98 to 103 atoms): 177 to 308 s each on 16 vCPUs (AMD EPYC).", "r²SCAN optical spectrum in VASP, 4 runs (98 to 103 atoms): 509 to 695 s each on 16 vCPUs (AMD EPYC).", "r²SCAN+rVV10 elastic constants in VASP, with no result: 480 s on 16 vCPUs (Intel Xeon)."]}